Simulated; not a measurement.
{"formula": "Pb2(SO4)F2", "space_group": "C2/c", "property": "band gap", "method": {"name": "HSE06, without phonons or spin–orbit coupling, but for the values that name the coupling", "program": "dft", "known_error": "In our tests on ten halides of Tl or Pb, HSE06 without spin–orbit coupling missed the measured gap by 0.3 eV on average, either way."}, "notes": ["HSE06's band edges were sought on its k-mesh, at points where the ground state's bands lie at or near their edges, and where its own levels pointed to a narrower gap. So a place that symmetry doesn't fix is usually taken from those bands, and is only rough.", "The change that spin–orbit coupling makes to the gap is from HSE06 made self-consistent with it.", "In our tests on five halides of Tl or Pb, HSE06's gap with the coupling was 0.4 to 1.0 eV narrower than the measured one.", "Coordinates of k are in the reciprocal axes of the conventional cell."], "structure": {"cell": {"a": 14.317, "b": 4.434, "c": 8.643, "beta": 107.91}, "sites": [["Pb", "8f", 0.155, -0.0118, 0.0765], ["S", "4e", 0, 0.5463, 0.25], ["O", "8f", -0.0054, 0.2562, 0.6077], ["O", "8f", 0.0899, 0.3609, 0.2874], ["F", "8f", 0.2471, 0.4677, 0.1209]], "relaxed_in": "r²SCAN", "starting_structure": "a measured one from the Crystallography Open Database"}, "values": {"band_gap_eV": 5.05, "gap_type": "indirect", "valence_top_at": "zone-boundary point k = (0.5, 0.5, 0)", "conduction_bottom_at": "near k = (0.36, 0.36, 0.31)", "least_direct_gap_eV": 5.15, "least_direct_gap_at": "zone-boundary point k = (0.5, 0.5, 0)", "band_gap_with_spin_orbit_eV": 4.54, "least_direct_gap_with_spin_orbit_eV": 4.67}, "ground_state": {"method": "r²SCAN", "program": "dft", "energy_above_hull_meV_per_atom": 0, "band_gap_eV": 4.25, "band_gap_with_spin_orbit_eV": 3.73, "magnetic_order": "none"}, "run_times": {"this_property": ["HSE06 single point with band energies, 2 runs (18 atoms): 18 s (16 k-points, bands at 3 k-points) and 25 s (30 k-points, bands at 5 k-points) on 16 vCPUs (AMD EPYC).", "HSE06+SOC single point with band energies (18 atoms, 16 k-points, bands at 3 k-points): 2.1 min on 16 vCPUs (AMD EPYC).", "Together these used 45 vCPU-minutes."]}}